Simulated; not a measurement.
{"formula": "Ni6GeTe2", "space_group": "I4mm", "property": "magnetic ordering temperature, exchange couplings and magnons", "method": {"name": "r²SCAN linear response, with a classical Monte Carlo", "program": "The DFT code and UppASD 6.0.2"}, "notes": ["The spins are turned slightly, with all the electrons free to relax, and the energy is mapped on E = −Σ J e·e over pairs of unit vectors, so a positive J favours parallel spins.", "The response is on a k-mesh of 675 points, with 102 empty bands and a smearing of 0.1 eV.", "The model leaves out anisotropy, which can hold a collinear order against a small gain.", "The Curie–Weiss temperature is much rougher than an ordering temperature, and can have the wrong sign where couplings compete.", "A coupling's neighbours are the number of such pairs that an atom of its first site has, on average.", "An element's sites are numbered as they come in the structure.", "The values leave out spin–orbit coupling."], "caution": "Some of these results are doubtful; see the notes after them.", "values": {"curie_temperature_K": null, "mean_field_temperature_K": 30, "curie_weiss_temperature_K": 30, "model_keeps_the_order": false, "magnon_bandwidth_meV": null, "mean_spins_with_what_they_induce_μB": {"Ni3": 0.13}, "chief_couplings": [{"pair": "Ni3–Ni3", "distance_Å": 2.63, "neighbours": 4, "J_meV": 1.23}, {"pair": "Ni3–Ni3", "distance_Å": 3.72, "neighbours": 2, "J_meV": 0.17}, {"pair": "Ni3–Ni3", "distance_Å": 3.72, "neighbours": 2, "J_meV": -0.04}, {"pair": "Ni3–Ni3", "distance_Å": 5.26, "neighbours": 4, "J_meV": 0.45}, {"pair": "Ni3–Ni3", "distance_Å": 5.88, "neighbours": 8, "J_meV": -0.03}, {"pair": "Ni3–Ni3", "distance_Å": 7.44, "neighbours": 2, "J_meV": -0.1}, {"pair": "Ni3–Ni3", "distance_Å": 7.44, "neighbours": 2, "J_meV": 0.04}, {"pair": "Ni3–Ni3", "distance_Å": 7.89, "neighbours": 4, "J_meV": 0.2}]}, "structure": {"cell": {"a": 3.721, "c": 18.705}, "sites": [["Ni", "2a", 0, 0, 0], ["Ni", "2a", 0, 0, 0.3087], ["Ni", "4b", 0, 0.5, 0.0867], ["Ni", "4b", 0, 0.5, 0.4125], ["Ge", "2a", 0, 0, 0.4987], ["Te", "2a", 0, 0, 0.1742], ["Te", "2a", 0, 0, 0.8184]], "relaxed_in": "r²SCAN", "starting_structure": "a calculated one, made by putting other elements into a structure from the Materials Project or the Crystallography Open Database and relaxing it with the learned potential PET-OMat"}, "ground_state": {"method": "r²SCAN", "program": "dft", "energy_above_hull_meV_per_atom": 50, "magnetic_order": "ferromagnetic", "kind_of_order_is_decided_in_this_method": false}, "notes_on_the_results": {"notes": ["No d or f shell in it has a moment of over 0.25 μB, so the model takes the atoms with the largest moments for its spins. Such moments needn't act as rigid spins, so its temperatures may be far off.", "In this calculation it is a metal.", "All of one atom's couplings add up to: Ni3 +7.80 meV. The model fades them out between 7 and 14 Å, and each sum is of the faded ones, though the chief couplings are given whole.", "Cooled in UppASD, the model ends in another collinear order, 0.04 meV per spin below this order. That gain is 1.0% of the cooled state's energy. In that state the Ni3–Ni3 pairs at 10.07 Å that are parallel in this order have a mean cosine of −1.00, and the Ni3–Ni3 pairs at 11.05 Å that are parallel in this order have a mean cosine of −1.00.", "In a classical Monte Carlo (UppASD) the cooled state orders at 21 K, against 30 K in mean field. Since that state isn't the collinear order that was calculated, only the mean-field figure, which is nearly the same for both, is given as a value. In one direction its order has next to no stiffness, since its layers or chains are hardly coupled or since couplings cancel, and a lone layer or chain of such spins never quite orders. So the Monte Carlo's figure is only an estimate: the temperature at which the order spreads across the finite sample that was simulated, or across one of its layers. Whether and where the real crystal orders would depend on its anisotropy and on quantum fluctuations, which are left out.", "The remaining notes are on the crystal's structure and ground state.", "The magnetic order is undecided, since the lowest states are too close to rank with confidence. DFT often gives a metal weak moments that the real one lacks, so this one's may not be real."]}, "run_times": {"this_property": ["r²SCAN single point (9 atoms, 100 k-points, spin-polarised, light settings): 13 s on 4 vCPUs (AMD EPYC).", "r²SCAN single point with exchange couplings (9 atoms, 675 k-points, spin-polarised): 18 min on 16 vCPUs (AMD EPYC).", "UppASD, classical Heisenberg Monte Carlo temperature scan with the model's ground state (2 spins and 178 couplings per cell, supercells of some thousands of spins): 62 s on 16 vCPUs (AMD EPYC).", "Together these used 5.0 vCPU-hours."]}}